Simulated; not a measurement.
{"formula": "MgZn2S3", "space_group": "Imm2", "property": "point defect", "of": {"defect": "Al on Mg's site"}, "method": {"name": "HSE06 supercell at one k-point, with the atoms held where r²SCAN left them after a search in PBEsol, and corrected for its size", "program": "VASP 6.6.1, with our DFT code for the band gap and the permittivities, and pydefect 0.10.1 for the correction", "known_error": "Twenty donors' levels were 0.13 eV from measured ones on average, but the eight deeper than 0.1 eV were 0.3 off and the worst 1.2."}, "notes": ["Charges from +1 to −1 were calculated, in a supercell of 48 atoms whose images lie 9.5 Å apart. There, at one mean-value k-point, away from Γ, VASP relaxed twelve defect structures with PBEsol, and then, with r²SCAN, the best at each charge that the defect held. A relaxation stops, often at its first step in the second functional, once it is predicted to gain under 4 meV more in the first or 8 meV in the second, and that gain is counted. One that runs out of steps may have up to 50 meV left. The size correction (after Kumagai and Oba) uses a static permittivity of 7.7 to 7.9 by axis.", "Only the nearest neighbours are listed, so longer bonds may be left out.", "The remaining notes are on the crystal's structure and ground state.", "The gap in r²SCAN is typically 20 to 30% too narrow, by our tests."], "caution": "Some of these results are doubtful; see the notes after them.", "values": {"host_band_gap_eV": 3.69, "stable_charges": [1, 0], "transition_levels": [{"charges": "+1/0", "above_valence_band_eV": 3.64, "below_conduction_band_eV": 0.05, "kind": "shallow donor"}]}, "structure": {"cell": {"a": 3.869, "b": 11.63, "c": 5.489}, "sites": [["Mg", "2a", 0, 0, 0], ["Zn", "4d", 0, 0.3315, 0.001], ["S", "2b", 0, 0.5, 0.2335], ["S", "4d", 0, 0.1716, 0.2585]], "relaxed_in": "r²SCAN", "starting_structure": "a calculated one from the Alexandria database"}, "ground_state": {"method": "r²SCAN", "program": "our DFT code", "energy_above_hull_meV_per_atom": 21, "magnetic_order": "none"}, "notes_on_the_results": {"notes": ["VASP then ran HSE06 on four of the defect's structures and on the perfect cell, with the atoms held. Those are the states that were stable in r²SCAN or might become so, and the hybrid hasn't tested any other charge. The valence-band top is the perfect cell's highest level, moved by r²SCAN's step from its k-point to the true top, and the gap of 3.7 eV is HSE06's by our DFT code.", "As the Fermi level rises through the gap, the defect's charge goes from +1 to 0. (+1/0) is shallow: no deeper state of its electron was found, and a hydrogen-like model with a calculated band mass of 0.23 free-electron masses binds it by roughly 0.052 eV. No negative state was found to be stable in the gap (though the crossing (+1/−1) lies only 0.04 eV inside the conduction band).", "Counting from the valence-band top, the study from r²SCAN's energies, in the same gap, has (+1/0) shallow, about 0.052 eV from the conduction-band bottom by a hydrogen-like model; (0/−1) at 3.67 eV.", "At a charge of +1, it has 4 S at 2.29 Å, where Mg had 4 S at 2.44 Å.", "A shallow level's depth isn't the hybrid's own, since the model takes its mass and permittivity from the study in r²SCAN. HSE06 often makes so wide a gap too narrow, by a few tenths of an eV or, in the widest, by over 2 eV, so levels may lie further from one edge or both than is given, and one just inside the true gap may be missed.", "Another form of this crystal is 4 meV per atom lower, so this one may be unstable to a distortion that this supercell can't hold."]}, "run_times": {"this_property": ["Our DFT code, r²SCAN single point (6 atoms, 72 k-points): 8 s on 4 vCPUs (AMD EPYC).", "Our DFT code, HSE06 single point (6 atoms, 48 k-points): 18 s on 16 vCPUs (AMD EPYC).", "Our DFT code, r²SCAN single point with band energies (6 atoms, 144 k-points, bands at 4 k-points): 8 s on 4 vCPUs (AMD EPYC).", "Our DFT code, r²SCAN DFPT Γ-point phonons, permittivity and Born charges with their ground state (6 atoms, 72 k-points, further k-points of its own for the field's response): 30 s on 4 vCPUs (AMD EPYC).", "pydefect, finite-size charge corrections, 16 runs: 1 to 2 s each on 4 vCPUs, summing to 31 s.", "Its runs, timed or not, include those on the perfect crystal, and the semilocal search for the defect's structures."]}}